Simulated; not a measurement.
{"formula": "Rb3MnSc3S8", "space_group": "R-3m", "property": "effective masses", "method": {"name": "r²SCAN+rVV10 without spin–orbit coupling or phonons, as the bare bands' conductivity masses, averaged over each edge's carriers at 300 K", "program": "The DFT code and BoltzTraP2 26.3.1", "known_error": "We have no test on magnets, whose masses depend strongly on the functional."}, "notes": ["A carrier's mass is the harmonic mean over directions.", "The distance to the next band is the least at one k-point, among the states within 0.1 eV of the edge.", "The masses are averaged over magnetic domains.", "The moments are held in their order, which a real crystal may have lost at 300 K. Another order, even of nearly the same energy, can halve or double a heavy mass.", "The remaining notes are on the crystal's structure and ground state.", "Without a U, the gap in r²SCAN+rVV10 of a compound with moments on an open d shell can be several times too narrow.", "r²SCAN+rVV10 can choose the wrong magnetic order, or give one to a crystal that really has none."], "values": {"electron_mass_mₑ": 1.2, "electron_masses_by_direction_mₑ": {"in the ab plane": 0.84, "along c": 5.6}, "electron_density_of_states_mass_mₑ": 1.4, "effective_density_of_conduction_states_at_300_K_per_cm3": 4.1e+19, "distance_to_the_next_conduction_band_of_its_spin_eV": 0.27, "hole_mass_mₑ": 0.79, "hole_masses_by_direction_mₑ": {"in the ab plane": 0.54, "along c": 12}, "hole_density_of_states_mass_mₑ": 2.0, "effective_density_of_valence_states_at_300_K_per_cm3": 6.9e+19, "distance_to_the_next_valence_band_of_its_spin_eV": 0.0}, "structure": {"cell": {"a": 7.427, "c": 23.107}, "sites": [["Rb", "9d", 0.5, 0, 0.5], ["Mn", "3a", 0, 0, 0], ["Sc", "9e", 0.5, 0, 0], ["S", "6c", 0, 0, 0.2719], ["S", "18h", 0.1567, 0.8433, 0.0584]], "relaxed_in": "r²SCAN+rVV10", "starting_structure": "a calculated one from the Alexandria database"}, "ground_state": {"method": "r²SCAN+rVV10", "program": "dft", "energy_above_hull_meV_per_atom": 34, "magnetic_order": "antiferromagnetic"}, "notes_on_the_results": {"notes": ["Two bands of one spin meet at the valence top, to within 5 meV.", "The magnetic cell is twice as large as the crystal's primitive cell. That folds the bands, so the next band can be the same one, brought from another wavevector."]}, "run_times": {"this_property": ["r²SCAN+rVV10 single point with band energies, 6 runs (30 atoms, 64 k-points, spin-polarised): from 49 s (bands at 26 k-points) to 4.5 min (bands at 320 k-points) on 16 vCPUs (Intel Xeon), summing to 19 min.", "BoltzTraP2, band interpolation and Boltzmann transport (30 atoms, 12 bands, 692 irreducible k-points): 12 s on 4 vCPUs (Intel Xeon).", "Together these used 5.0 vCPU-hours."]}}